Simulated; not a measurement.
{"formula": "AlSb", "space_group": "F-43m", "property": "a dopant's or impurity's charge states, levels and formation energy", "of": {"defect": "interstitial B"}, "series": ["Guests between the atoms in AlSb (F-43m)", "B between the atoms in different crystals"], "results": {"r²SCAN+rVV10": {"method": {"name": "r²SCAN+rVV10 supercell at one k-point, searched from several starting structures in PBEsol, with more supplied afterwards, corrected for its size, and set against HSE06's band edges, with the energies of the states that are stable or nearly so from a larger supercell of 128 atoms at four k-points", "program": "VASP 6.6.1 for the supercells and the alignment of the band edges, and our DFT code for the host's permittivities, gap in HSE06 and competing phases, with our own scripts for the search, the relaxations and the size correction", "known_error": "As it's run here, against 10 measured levels of interstitials (all in Si or Ge), this method was 0.08 eV off on average, or 7% of the gap (18% at worst), where guessing mid-gap is 27% off. Any that it didn't find in the gap (2) count as at its edge. That passed our mark. The tests of the method as it's run here weren't blind: the calculation, and our rules for which values count, were refined after results on those cases had been seen, though nothing was fitted to them. Formation energies were checked only for 8 interstitial 3d metals in Si, and were 0.43 eV (16%) from measured ones on average, and mostly too low.", "formation_energies": "They are VASP's, all raised by 0.02 eV, which is our DFT code's difference from it on single points at a charge of 0, each with its own elements. That is because VASP's PAW files here are lighter."}, "values": {"host_band_gap_in_HSE06_eV": 1.76, "stable_charges": [1, 0, -1, -3], "further_charges_may_be_stable": true, "transition_levels": [{"charges": "+1/0", "above_valence_band_eV": 0.83, "below_conduction_band_eV": 0.92}, {"charges": "0/-1", "above_valence_band_eV": 1.01, "below_conduction_band_eV": 0.75}, {"charges": "-1/-3", "above_valence_band_eV": 1.55, "below_conduction_band_eV": 0.21}], "formation_energy_with_fermi_level_at_valence_band_top_eV": {"+3": 4.16, "+1": 3.39, "0": 4.22, "-1": 5.23, "-2": 6.86, "-3": 8.33}, "formation_energy_with_fermi_level_in_mid_gap_eV": 4.22, "growth_for_these_energies": {"favours_the_defect": "most", "chemical_potentials_from_elements_at_0_K_eV": {"B": 0.0}, "in_equilibrium_with": ["elemental B"]}, "unpaired_electrons": {"+1": 0, "0": 1, "-1": 0, "-3": 0}, "capture_of_a_carrier": {"check_of_the_relaxation_energy": {"method": "r²SCAN+rVV10 in VASP, on its own structures, corrected for each cell's size", "in_the_first_supercell_at_one_k_point_eV": 0.76, "in_128_atoms_with_four_k_points_eV": 0.75, "note": "With those four the defect's level is a partly filled band, which can hide a real Jahn–Teller distortion, so that cell's value may itself be too low."}, "charge_before": 1, "captures": "electron", "zero_phonon_line_eV": 0.92, "relaxation_energy_eV": 0.76, "mean_phonon_energy_meV": null, "huang_rhys_factor": null, "classical_barrier_to_nonradiative_capture_eV": null, "emission_peak_if_radiative_eV": null, "emission_width_at_300_K_eV": null}}, "bader_charges": {"method": "Bader's partition of r²SCAN+rVV10's density in our DFT code, on VASP's structures and spins, in units of e. They are usually much smaller than formal charges.", "by_the_cell's_charge": {"+1": {"guest": -0.42, "nearest_neighbours": [{"element": "Al", "count": 1, "mean_charge": 0.54, "in_the_perfect_crystal": 1.84}, {"element": "Sb", "count": 4, "mean_charge": -1.19, "in_the_perfect_crystal": -1.84}]}, "0": {"guest": -1.01, "nearest_neighbours": [{"element": "Al", "count": 2, "mean_charge": 1.91, "in_the_perfect_crystal": 1.84}, {"element": "Sb", "count": 1, "mean_charge": -1.39, "in_the_perfect_crystal": -1.84}]}, "−1": {"guest": -1.94, "nearest_neighbours": [{"element": "Al", "count": 3, "mean_charge": 1.9, "in_the_perfect_crystal": 1.84}, {"element": "Sb", "count": 2, "mean_charge": -1.27, "in_the_perfect_crystal": -1.84}]}, "−3": {"guest": -2.95, "nearest_neighbours": [{"element": "Al", "count": 4, "mean_charge": 1.83, "in_the_perfect_crystal": 1.84}]}}}, "second_code": {"method": "Our DFT code repeated the stable states in r²SCAN+rVV10 as single points on VASP's structures and spins, with its own PAW files and its own energies of the elements. It then searched each for a lower electronic state, with the spin free and the atoms held. The structures, the band edges, any change in a larger supercell and any hydrogen-like estimate are taken from the first calculation, so those aren't checked.", "levels_above_valence_band": {"(+1/0)": {"VASP_eV": 0.83, "dft_eV": 0.82, "difference_as_percent_of_the_gap": -0.6}, "(0/−1)": {"VASP_eV": 1.01, "dft_eV": 1.01, "difference_as_percent_of_the_gap": -0.2}, "(−1/−3)": {"VASP_eV": 1.55, "dft_eV": 1.57, "difference_as_percent_of_the_gap": 1.3}}, "formation_energy_from_the_elements_in_mid_gap": {"VASP_eV": 4.21, "dft_eV": 4.22, "difference_as_percent": 0.4}, "search_by_charge": {"+1": "It found no state more than 0.05 eV lower.", "0": "It found no state more than 0.05 eV lower.", "−1": "It found no state more than 0.05 eV lower.", "−3": "It found no state more than 0.05 eV lower."}}, "g0w0": {"method": "Our DFT code ran G₀W₀ from r²SCAN, without spin–orbit coupling, on the host's own cell, with a k-mesh of 4×4×4, and on the defect's closed shells, with the supercell's 54 sites and one k-point. A closed shell's quasiparticle gives the level with the atoms held, and our own code corrects that for the cell's size, taking its charge as a point. VASP's energy of the relaxation that follows is added where an electron leaves, and subtracted where one arrives. A level that takes several electrons at once is the mean of its steps. These levels weren't converged in the cell's size or checked against measurements, and a d or f level can depend strongly on the functional from which G₀W₀ starts.", "host's_gap_eV": 1.95, "levels": {"(+1/0)": {"r²SCAN+rVV10's_level_as_percent_of_HSE06's_gap": 47, "G₀W₀'s_level_above_its_valence_band_eV": 0.94, "as_percent_of_its_gap": 48, "steps": [{"from_charge": 1, "to_charge": 0, "G₀W₀'s_level_with_the_atoms_held_eV": 1.52, "r²SCAN+rVV10's_relaxation_energy_eV": 0.76, "change_in_a_larger_supercell_eV": 0.18, "doubt": "The guest has a host atom's site at a charge of +1 but not at 0, so this relaxation energy includes that rearrangement."}]}, "(0/−1)": {"r²SCAN+rVV10's_level_as_percent_of_HSE06's_gap": 58, "G₀W₀'s_level_above_its_valence_band_eV": 1.02, "as_percent_of_its_gap": 52, "steps": [{"from_charge": -1, "to_charge": 0, "G₀W₀'s_level_with_the_atoms_held_eV": 0.6, "r²SCAN+rVV10's_relaxation_energy_eV": 0.28, "change_in_a_larger_supercell_eV": 0.14}]}}}}, "HSE06": {"method": {"name": "HSE06 supercell at one k-point, with the atoms relaxed from where r²SCAN+rVV10 left them after a search in PBEsol, and from the structures that were supplied afterwards, and corrected for its size, with r²SCAN+rVV10's changes of energy in a larger supercell of 128 atoms at four k-points", "program": "Our DFT code, after the semilocal runs in VASP 6.6.1, with our own scripts for the search, the relaxations and the size correction", "known_error": "As it's run here, against 9 measured levels of interstitials (all in Si or Ge), this method was 0.13 eV off on average, or 12% of the gap (28% at worst), where guessing mid-gap is 26% off. Any that it didn't find in the gap (2) count as at its edge. That missed our pass mark, since it lacked over a fifth of the levels. It gave no value for 1 more. The tests of the method as it's run here weren't blind: the calculation, and our rules for which values count, were refined after results on those cases had been seen, though nothing was fitted to them."}, "values": {"host_band_gap_eV": 1.76, "stable_charges": [1, -1, -3], "further_charges_may_be_stable": true, "transition_levels": [{"charges": "+1/-1", "above_valence_band_eV": 0.92, "below_conduction_band_eV": 0.84}, {"charges": "-1/-3", "above_valence_band_eV": 1.5, "below_conduction_band_eV": 0.25}]}}, "DD-RSH-CAM": {"method": {"name": "DD-RSH-CAM supercell at one k-point, with the atoms relaxed from where r²SCAN+rVV10 left them after a search in PBEsol, and from the structures that were supplied afterwards, and corrected for its size, with r²SCAN+rVV10's changes of energy in a larger supercell of 128 atoms at four k-points", "program": "Our DFT code, after the semilocal runs in VASP 6.6.1, with our own scripts for the search, the relaxations and the size correction", "known_error": "As it's run here, against 9 measured levels of interstitials (all in Si or Ge), this method was 0.23 eV off on average, or 20% of the gap (54% at worst), and mostly too high, where guessing mid-gap is 26% off. Any that it didn't find in the gap (2) count as at its edge. That missed our pass mark, since it lacked over a fifth of the levels. It gave no value for 1 more. The tests of the method as it's run here weren't blind: the calculation, and our rules for which values count, were refined after results on those cases had been seen, though nothing was fitted to them."}, "values": {"host_band_gap_eV": 1.79, "stable_charges": [1, -1, -3], "further_charges_may_be_stable": true, "transition_levels": [{"charges": "+1/-1", "above_valence_band_eV": 1.0, "below_conduction_band_eV": 0.8}, {"charges": "-1/-3", "above_valence_band_eV": 1.51, "below_conduction_band_eV": 0.28}]}}}, "formation_energy_from_the_elements_in_mid_gap": {"about": "The guest comes from its element at 0 K, and any atom that it replaces returns to its own, so no compound limits their chemical potentials. The Fermi level is in the middle of HSE06's gap, and each method has its own lowest charge there. The elements have r²SCAN's structures and magnetic orders in each method, but for weak moments and moves worth under 0.05 eV, and any change that r²SCAN found in a larger supercell is added in each. Unless it's noted otherwise, the r²SCAN and rev-vdW-DF2 values are VASP's, shifted by our DFT code's difference from it on single points in r²SCAN. The HSE06 value comes from the same code and supercells as its levels, with no dispersion forces. The rev-vdW-DF2 value comes from single points in VASP on r²SCAN's structures and spins, at each charge within 0.5 eV of the lowest in r²SCAN. HSE06's and rev-vdW-DF2's formation energies haven't been checked against measurements. The charge in mid-gap is 0 in r²SCAN+rVV10, +1 in HSE06, +1 in rev-vdW-DF2.", "r²SCAN+rVV10": {"program": "VASP, shifted towards our DFT code", "charge": 0, "energy_eV": 4.22}, "HSE06": {"program": "our DFT code", "charge": 1, "energy_eV": 4.37, "by_charge_with_fermi_level_at_valence_band_top_eV": {"+1": 3.49, "−1": 5.33, "−3": 8.33}}, "rev-vdW-DF2": {"program": "VASP, shifted towards our DFT code", "charge": 1, "energy_eV": 3.8}, "agreement": {"on_the_sign": "they agree", "spread_eV": 0.57, "spread_as_percent_of_the_mean_size": 14}}, "explaining_quantities": {"about": "These are for the first supercell, and the charges that came out stable, except those whose energy is only an estimate. Each functional relaxes from the last one's structure, and stops once it's predicted to gain under 8 meV more (16 in r²SCAN, after its first step), so distances may be a few hundredths of an Å off its own minimum, or still the last one's. One k-point can split bonds that should be equal, by as much as 6% for a soft centre in a narrow gap, and so a splitting of that size doesn't show a real distortion. A guest's move off its site may be false too. Orbitals are Kohn–Sham ones at the supercell's one k-point, which misses the band edges, and count from that functional's own valence-band top with no correction for the cell's charge, so they aren't transition levels. The nearest atoms needn't all be bonded.", "host_band_edges_on_r²SCAN+rVV10's_structure_with_the_mean_potentials_aligned": {"r²SCAN+rVV10": {"valence_band_top_eV": 0.0, "conduction_band_bottom_eV": 1.42}, "HSE06": {"valence_band_top_eV": -0.26, "conduction_band_bottom_eV": 1.49}}, "host_static_permittivity_in_r²SCAN_principal_values": [11.5, 11.5, 11.5], "r²SCAN+rVV10": {"moments_and_shares": "within VASP's atomic spheres", "by_charge": {"+1": {"nearest_atoms_Å": {"Sb": [2.38, 2.44, 2.44, 2.45], "Al": [2.6]}, "largest_move_of_a_host_atom_Å": 2.6, "the_cell's_moment_μB": 0, "highest_filled_orbital": {"eV": 0.16, "percent_on_the_guest": 4}, "lowest_empty_orbital": {"eV": 1.25, "percent_on_the_guest": 25}}, "0": {"no_atom_moved_in_this_functional": true, "nearest_atoms_Å": {"Al": [2.2, 2.22, 3.06], "Sb": [2.51]}, "largest_move_of_a_host_atom_Å": 0.19, "the_cell's_moment_μB": 1, "moment_on_the_guest_μB": 0.22, "highest_filled_orbital": {"eV": 0.28, "percent_on_the_guest": 35}, "lowest_empty_orbital": {"eV": 0.95, "percent_on_the_guest": 35}}, "-1": {"nearest_atoms_Å": {"Al": [2.11, 2.14, 2.26], "Sb": [2.33, 2.38]}, "largest_move_of_a_host_atom_Å": 1.41, "the_cell's_moment_μB": 0, "highest_filled_orbital": {"eV": 0.26, "percent_on_the_guest": 21}, "lowest_empty_orbital": {"eV": 1.66}}, "-3": {"nearest_atoms_Å": {"Al": [2.07, 2.09, 2.1, 2.12]}, "largest_move_of_a_host_atom_Å": 4.11, "the_cell's_moment_μB": 0, "highest_filled_orbital": {"eV": 0.54, "percent_on_the_guest": 3}, "lowest_empty_orbital": {"eV": 1.81, "percent_on_the_guest": 0}}}}, "HSE06": {"moments_and_shares": "Hirshfeld's and Voronoi's, in our DFT code", "by_charge": {"+1": {"no_atom_moved_in_this_functional": true, "nearest_atoms_Å": {"Sb": [2.38, 2.44, 2.44, 2.45], "Al": [2.6]}, "largest_move_of_a_host_atom_Å": 2.6, "the_cell's_moment_μB": 0, "highest_filled_orbital": {"eV": 0.18, "percent_on_the_guest": 3}, "lowest_empty_orbital": {"eV": 1.65, "percent_on_the_guest": 14}}, "-1": {"nearest_atoms_Å": {"Al": [2.1, 2.14, 2.27], "Sb": [2.33, 2.38]}, "largest_move_of_a_host_atom_Å": 1.41, "the_cell's_moment_μB": 0, "highest_filled_orbital": {"eV": 0.25, "percent_on_the_guest": 17}, "lowest_empty_orbital": {"eV": 2.02, "percent_on_the_guest": 7}}, "-3": {"nearest_atoms_Å": {"Al": [2.08, 2.09, 2.11, 2.13]}, "largest_move_of_a_host_atom_Å": 4.11, "the_cell's_moment_μB": 0, "highest_filled_orbital": {"eV": 0.56, "percent_on_the_guest": 2}, "lowest_empty_orbital": {"eV": 2.15, "percent_on_the_guest": 1}}}}, "DD-RSH-CAM": {"moments_and_shares": "Hirshfeld's and Voronoi's, in our DFT code", "by_charge": {"+1": {"no_atom_moved_in_this_functional": true, "nearest_atoms_Å": {"Sb": [2.38, 2.44, 2.44, 2.45], "Al": [2.6]}, "largest_move_of_a_host_atom_Å": 2.6, "the_cell's_moment_μB": 0, "highest_filled_orbital": {"eV": 0.14, "percent_on_the_guest": 3}, "lowest_empty_orbital": {"eV": 1.69, "percent_on_the_guest": 13}}, "-1": {"nearest_atoms_Å": {"Al": [2.1, 2.14, 2.27], "Sb": [2.33, 2.38]}, "largest_move_of_a_host_atom_Å": 1.41, "the_cell's_moment_μB": 0, "highest_filled_orbital": {"eV": 0.24, "percent_on_the_guest": 17}, "lowest_empty_orbital": {"eV": 2.06, "percent_on_the_guest": 6}}, "-3": {"nearest_atoms_Å": {"Al": [2.08, 2.09, 2.11, 2.13]}, "largest_move_of_a_host_atom_Å": 4.12, "the_cell's_moment_μB": 0, "highest_filled_orbital": {"eV": 0.54, "percent_on_the_guest": 2}, "lowest_empty_orbital": {"eV": 2.18, "percent_on_the_guest": 1}}}}}, "structure": {"host": {"relaxed_in": "r²SCAN+rVV10", "relaxed_by": "our DFT code", "cell": {"a": 6.158}, "sites": [["Al", "4a", 0, 0, 0], ["Sb", "4c", 0.25, 0.25, 0.25]], "starting_structure": "a measured one from the Crystallography Open Database"}, "defect_in_r²SCAN+rVV10": {"supercell_vectors_Å": [[9.237, 0.0, -9.237], [0.0, 9.237, -9.237], [9.237, 9.237, 0.0]], "the_16_nearest_atoms_from_the_guest_by_charge_Å": {"+1": [["Sb", 1.35, 1.41, 1.35], ["Sb", -1.4, -1.37, 1.45], ["Sb", 1.45, -1.37, -1.4], ["Sb", -1.39, 1.46, -1.39], ["Al", -1.5, -1.5, -1.5], ["Al", 3.01, 0.03, 3.01], ["Al", -0.03, 3.04, 3.0], ["Al", 3.0, 3.04, -0.03], ["Al", 0.03, -3.05, 3.06], ["Al", 3.07, -3.05, 0.03], ["Al", -3.08, 0.05, 3.06], ["Al", 3.06, 0.05, -3.08], ["Al", -3.08, 3.08, 0.02], ["Al", 0.02, 3.08, -3.08], ["Al", -3.1, 0.06, -3.1], ["Al", -3.11, -3.09, 0.06]], "0": [["Al", 1.51, 0.72, 1.43], ["Al", -1.5, 0.71, -1.48], ["Sb", -0.01, 2.51, -0.03], ["Al", -1.56, -2.17, 1.49], ["Al", 1.55, -2.18, -1.56], ["Sb", -0.06, -0.67, 3.09], ["Sb", 0.05, -0.67, -3.15], ["Sb", 3.18, -0.7, -0.07], ["Sb", -3.21, -0.7, 0.01], ["Sb", 0.0, -3.7, -0.03], ["Al", -1.59, 3.95, 1.57], ["Al", 1.57, 3.95, -1.62], ["Sb", 3.02, 2.35, 2.98], ["Sb", -3.01, 2.35, -3.03], ["Al", -1.56, 0.89, 4.63], ["Sb", -3.12, 2.38, 3.06]], "-1": [["Al", -1.94, 0.56, -0.61], ["Al", -0.86, -1.48, 1.29], ["Al", 1.44, 0.37, 1.71], ["Sb", 0.45, -0.78, -2.15], ["Sb", -0.05, 2.33, 0.5], ["Al", 1.99, -2.6, -0.96], ["Sb", 3.44, -0.99, 0.61], ["Sb", -3.43, -0.99, 0.87], ["Sb", 0.05, -0.85, 3.68], ["Sb", 0.2, -3.84, 0.57], ["Al", 1.62, 3.78, -0.95], ["Al", 1.71, 0.76, -3.9], ["Sb", -2.99, 2.12, -2.46], ["Al", -1.32, -2.25, -3.73], ["Sb", 3.28, 2.25, -2.36], ["Al", -1.49, 3.74, 2.28]], "-3": [["Al", -1.29, -1.14, -1.15], ["Al", -1.28, 1.14, 1.2], ["Al", 1.19, 1.17, -1.28], ["Al", 1.17, -1.34, 1.16], ["Sb", -0.17, 2.83, 2.92], ["Sb", 2.96, 2.91, -0.11], ["Sb", 2.96, -0.19, 2.96], ["Sb", -3.08, 2.9, 0.01], ["Sb", 0.0, 2.94, -3.06], ["Sb", -1.09, -3.51, -2.14], ["Sb", 2.97, -0.01, -3.05], ["Sb", 2.9, -3.13, -0.07], ["Sb", -3.06, -0.03, 2.98], ["Sb", -0.04, -3.12, 2.93], ["Sb", -3.04, -0.15, -3.04], ["Sb", -3.15, -3.14, 0.0]]}}}, "notes": {"on all the methods": ["Charges from +3 to −3 were calculated, in a supercell of 54 atoms whose images lie 13.1 Å apart. There, at one mean-value k-point, away from Γ, VASP relaxed 143 defect structures with PBEsol, and then, with r²SCAN+rVV10, the best at each charge that the defect held. A relaxation stops, often at its first step in the second functional, once it is predicted to gain under 4 meV more in the first or 8 meV in the second (16 after its first step), and that gain is counted. One that runs out of steps may have up to 50 meV left. The size correction (after Kumagai and Oba) uses a static permittivity of 11.5. Of the structures in PBEsol, 72 began from random places, at charges of +2, +1, 0, −1, −2 and −3, and eight of these came to no usable end. Where PBEsol left other forms near the best there, the lowest few were relaxed in r²SCAN+rVV10 too. Last, seven in PBEsol began from the best structure of a nearby charge. That stage, with its finds carried to nearby charges, lowered the first supercell's own state by 0.41 eV at 0 and 0.27 eV at −1. Since the first supercell's size can decide between close structures, one more of them, at a charge of 0, was relaxed in r²SCAN+rVV10 in a larger one too. No clearly lower state came of that. After all that, one more structure was supplied, since other runs of ours suggested a lower state or a further stable charge. At −3 there was one that we had reached by relaxations, at this charge or others, from a starting structure with the guest in a host atom's place and that atom beside it. That one was relaxed in r²SCAN+rVV10 in the first supercell and, if it was sound there, in the larger one, which decides. That lowered r²SCAN+rVV10's own state by 0.38 eV at −3. Each form that we had reached so was also tried in PBEsol at any nearby charge where it seemed promising, and only the best were supplied.", "At a charge of −3 at least one starting structure didn't settle, or moved atoms too far out for this cell, and is left out. That near the conduction-band bottom, and at so high a charge, (−1/−3) may not lie in the gap at all, given the error of the correction for the cell's size.", "But for what was supplied, only its likeliest places and some random ones were calculated, so a lower one may have been missed.", "A guest that takes a host atom's site, and leaves that atom between the others, can count as this defect too, but the search often misses such forms. The values aren't compared with those of the two as separate defects, which may cost less.", "At a charge of +1 it has in effect taken one Al's site in the first supercell, so the atom without a site is the host's.", "At a charge of −3 it has in effect taken one Sb's site in the first supercell, so the atom without a site is the host's.", "Only the nearest neighbours are listed, so longer bonds may be left out.", "Every value leaves out spin–orbit coupling, which in r²SCAN+rVV10 narrows the host's gap by 0.21 eV (14%).", "The host was relaxed with its symmetry kept. On a coarser k-mesh that both codes took, VASP's gap with the supercell's PAW files differs from our DFT code's in HSE06 by +0.052 eV (+3.0%), and in DD-RSH-CAM by +0.204 eV (+11.4%). The conduction-band bottom is set by our DFT code's gap, so depths below it from VASP's cells would change by as much against VASP's own.", "DD-RSH-CAM's share of exact exchange comes from the electronic permittivity in r²SCAN, and wasn't made self-consistent. Fitted to the screening in the random-phase approximation on r²SCAN's bands, its inverse range is 1.14 Å⁻¹.", "The search can still miss a lower structure. In 91 settled defects of a random sample, twelve further random starting structures at each charge that they held lowered the least energy at some Fermi level by over 0.1 eV in 11, in r²SCAN's first supercell. The median of those falls was 0.4 eV (17% of the gap), and the largest 1.9 eV. Counting unstable charges too, 27 of 424 states fell by over 0.1 eV. This record's values include no such further random structures.", "At a charge of 0 and −1, the stage with random starts replaced the search's earlier state, for a gain of under 0.5 eV. That earlier state may not have gone on to any larger supercell or hybrid, where it could be the lower. ", "To scale any error here, 0.1 eV is 5.7% of this crystal's gap in HSE06. The tests and other runs of ours that the methods' notes cite mostly used earlier builds of the programs."], "on r²SCAN+rVV10": ["Aligned by the mean electrostatic potential, HSE06's valence-band top lies 0.26 eV below r²SCAN+rVV10's, and its conduction-band bottom 0.07 eV above r²SCAN+rVV10's, whose gap is 1.42 eV with the supercell's settings. Unless it is said below, a deep level stays put while those edges move, so its depth changes by that edge's shift.", "With r²SCAN+rVV10, VASP also relaxed the states that are stable or nearly so in a larger supercell, of 128 atoms whose images lie 17.4 Å apart, and corrected them likewise. That changed their energies by −0.08 eV at +2, −0.08 eV at +1, +0.10 eV at 0, +0.23 eV at 0 with the hole trapped, +0.24 eV at −1, +0.20 eV at −2 and +0.12 eV at −3. In that cell they and the perfect crystal were last relaxed with four k-points in place of one, which by itself changed their energies by up to 0.23 eV, except that a state with a trapped or a widely spread carrier kept one, and takes that change from a state without it. The results include those changes, while the structures and the relaxation that follows a capture are the first cell's. Any other charge takes the change of the nearest one that was repeated without a trapped carrier. Counting from the valence-band top, the first cell alone gave (+1/0) at 0.66 eV; (0/−1) at 0.87 eV; (−1/−3) at 1.61 eV. A still larger cell might move (+1/0), (0/−1) and the formation energy by up to as much again, either way.", "The level (−1/−3) takes more than one electron at once, but there the charge −2 lies 0.07 eV higher, so near that a negative U isn't shown.", "At a charge of +1, it has 4 Sb at 2.38 to 2.45 Å and 1 Al at 2.60 Å, and one Al atom has moved 2.6 Å away from it. At a charge of 0, with one unpaired electron and 47% of the atoms' spin on one B, it has 2 Al at 2.21 Å and 1 Sb at 2.51 Å. At a charge of −1, it has 3 Al at 2.11 to 2.26 Å and 2 Sb at 2.33 to 2.38 Å, and one Al atom has moved 1.4 Å towards it. At a charge of −3, it has 4 Al at 2.07 to 2.12 Å, and one Sb atom has moved 4.1 Å away from it, and two Sb have formed a bond of 2.90 Å.", "At a charge of +1 the defect can capture an electron from the conduction-band bottom, which frees 0.92 eV. The atoms then rearrange, by 16.3 amu^½ Å in mass-weighted distance, and give 0.76 eV to phonons, so the emission peaks at 0.17 eV. An atom moves by 1.5 Å or more, even to the nearest copy of the final structure. Any error in HSE06's gap passes into these energies. With the atoms held, the captured electron's level lies near its band as the supercell's own run has that, which needn't be at the edge from which these energies count. So it may be mixed with that band's states, which would weaken the forces, and the phonons' energy, the Huang–Rhys factor and any emission's width aren't settled. One pair of parabolas doesn't describe so long a move, so the phonons' energy, the Huang–Rhys factor and the barrier can't be trusted. By these energies so much of what the capture frees goes to phonons that it would hardly give light, so its peak is only for information. In our tests of an earlier version of this method in GaN, emission peaks were 0.15 to 0.9 eV too low, or 4 to 26% of its gap. The guest has a host atom's site at a charge of +1 but not at 0, so the zero-phonon line and any relaxation energy include that rearrangement, which a capture may not bring about.", "These numbers aren't settled, and are only for information. With the Fermi level at the valence-band top, the formation energy came out at 3.53 eV at a charge of +2.", "At a charge of +3, where it isn't stable, the last carriers may be the band's own, which only so small a cell holds near the defect. The charge 0 is stable by only 0.09 eV, which is within this method's error, so it may not be stable at all.", "The chemical potentials rest on energies at 0 K in r²SCAN+rVV10, by our DFT code, of the elements, the host and any competing phases, each relaxed within its symmetry and searched for lower magnetic states in small cells. Those phases were picked from lists of known and predicted crystals by earlier calculations and learned potentials' estimates, so one may have been missed. Unmeasured cells that seem to be only the host with a little of the guest weren't counted."], "on HSE06": ["Our DFT code then relaxed the perfect cell and nine of the defect's structures in HSE06, on the same lattice but without dispersion forces. The perfect cell's atoms hardly moved. The valence-band top is the perfect cell's highest level, moved by HSE06's step from its k-point to the true top, and the gap of 1.8 eV is HSE06's by our DFT code.", "At each structure's end our DFT code searched for a lower electronic state, with the net spin free. The atoms were held in that search, so it can miss a state that is lower only once they have moved. For the states that count it found none more than 0.03 eV lower.", "Last, this hybrid relaxed the defect straight from each supplied structure. At −3 that gave the state that counts, whose gain on relaxing is from there.", "With r²SCAN+rVV10, VASP also relaxed the states that are stable or nearly so in a larger supercell, of 128 atoms whose images lie 17.4 Å apart, and corrected them likewise. That changed their energies by −0.08 eV at +2, −0.08 eV at +1, +0.10 eV at 0, +0.24 eV at −1, +0.20 eV at −2 and +0.12 eV at −3. In that cell they and the perfect crystal were last relaxed with four k-points in place of one, which by itself changed their energies by up to 0.23 eV, except that a state with a trapped or a widely spread carrier kept one, and takes that change from a state without it. HSE06 wasn't run in that cell, and its energies at those charges are given the same changes. A still larger cell might move a level by up to as much again, either way. Any other charge takes the change of the nearest one that was repeated without a trapped carrier. Where its own hole is spread and not trapped, that state takes the change of the one without it.", "As the Fermi level rises through the gap, the defect's charge goes from +1 to −1, then −3. (+1/−1) lies 0.92 eV above the valence-band top and 0.84 eV below the conduction-band bottom. It takes more than one electron at once, but there the charge 0 lies 0.03 eV higher, so near that a negative U isn't shown. (−1/−3) lies 1.50 eV above the valence-band top and 0.25 eV below the conduction-band bottom. It takes more than one electron at once, but there the charge −2 lies 0.06 eV higher, so near that a negative U isn't shown.", "Counting from the valence-band top, the study from r²SCAN+rVV10's energies, in the same gap, has (+1/0) at 0.83 eV; (0/−1) at 1.01 eV; (−1/−3) at 1.55 eV.", "At a charge of +1, it has 4 Sb at 2.38 to 2.45 Å and 1 Al at 2.60 Å, and one Al atom has moved 2.6 Å away from it. At a charge of −1, it has 3 Al at 2.10 to 2.27 Å and 2 Sb at 2.33 to 2.38 Å, and one Al atom has moved 1.4 Å towards it. At a charge of −3, it has 4 Al at 2.08 to 2.13 Å, and one Sb atom has moved 4.1 Å away from it, and two Sb have formed a bond of 2.89 Å.", "The defect's own relaxation in HSE06 gained 0.02 eV at +3, 0.00 eV at +2, 0.00 eV at +1, 0.01 eV at 0, 0.01 eV at −1, 0.02 eV at −2 and 0.01 eV at −3.", "The following capture's numbers are only for information, and aren't settled, since one of its two states isn't counted as stable. At a charge of −1 the defect can capture a hole from the valence-band top, which frees 0.89 eV. The atoms then move, by 13.8 amu^½ Å in mass-weighted distance, and give 0.30 eV to phonons, so the emission peaks at 0.59 eV. Of that relaxation, 0.02 eV is the correction for the cell's size, mostly for the ions' polarisation beyond it. The motion and its forces are only those within the cell. By the forces that set off that motion, the phonons' mean energy is 26 meV, and so the Huang–Rhys factor is 11. That makes the band 0.21 eV wide at half its height in the cold, and 0.30 eV at 300 K. The two states' parabolas cross 0.29 eV up, which is the classical barrier to capture without light. Any error in HSE06's gap passes into these energies. This capture is at the level (0/−1), 0.89 eV above the valence-band top and 0.87 eV below the conduction-band bottom. That isn't among the levels above, since the state at a charge of 0 misses being stable by 0.03 eV where it comes nearest. In that state, with one unpaired electron and 43% of the atoms' spin on one B and one Sb, it has 2 Al at 2.22 Å and 1 Sb at 2.50 Å."], "on DD-RSH-CAM": ["Our DFT code then relaxed the perfect cell and nine of the defect's structures in DD-RSH-CAM, on the same lattice but without dispersion forces. The perfect cell's atoms hardly moved. The valence-band top is the perfect cell's highest level, moved by DD-RSH-CAM's step from its k-point to the true top, and the gap of 1.8 eV is DD-RSH-CAM's by our DFT code. DD-RSH-CAM's share of exact exchange falls from 100% at short range to 10% at long range, which is the inverse of the crystal's electronic permittivity, and is half way between at 0.4 Å.", "At each structure's end our DFT code searched for a lower electronic state, with the net spin free. The atoms were held in that search, so it can miss a state that is lower only once they have moved. For the states that count it found none more than 0.03 eV lower.", "Last, this hybrid relaxed the defect straight from each supplied structure. At −3 that gave the state that counts, whose gain on relaxing is from there.", "With r²SCAN+rVV10, VASP also relaxed the states that are stable or nearly so in a larger supercell, of 128 atoms whose images lie 17.4 Å apart, and corrected them likewise. That changed their energies by −0.08 eV at +2, −0.08 eV at +1, +0.10 eV at 0, +0.24 eV at −1, +0.20 eV at −2 and +0.12 eV at −3. In that cell they and the perfect crystal were last relaxed with four k-points in place of one, which by itself changed their energies by up to 0.23 eV, except that a state with a trapped or a widely spread carrier kept one, and takes that change from a state without it. DD-RSH-CAM wasn't run in that cell, and its energies at those charges are given the same changes. A still larger cell might move a level by up to as much again, either way. Any other charge takes the change of the nearest one that was repeated without a trapped carrier. Where its own hole is spread and not trapped, that state takes the change of the one without it.", "As the Fermi level rises through the gap, the defect's charge goes from +1 to −1, then −3. (+1/−1) lies 1.00 eV above the valence-band top and 0.80 eV below the conduction-band bottom. It takes more than one electron at once, but there the charge 0 lies 0.02 eV higher, so near that a negative U isn't shown. (−1/−3) lies 1.51 eV above the valence-band top and 0.28 eV below the conduction-band bottom. It takes more than one electron at once, but there the charge −2 lies 0.07 eV higher, so near that a negative U isn't shown.", "Counting from the valence-band top, the study from r²SCAN+rVV10's energies, in HSE06's gap of 1.8 eV, has (+1/0) at 0.83 eV; (0/−1) at 1.01 eV; (−1/−3) at 1.55 eV. That puts (+1/0) 0.92 eV, (0/−1) 0.75 eV and (−1/−3) 0.21 eV below HSE06's conduction-band bottom.", "At a charge of +1, it has 4 Sb at 2.38 to 2.45 Å and 1 Al at 2.60 Å, and one Al atom has moved 2.6 Å away from it. At a charge of −1, it has 3 Al at 2.10 to 2.27 Å and 2 Sb at 2.33 to 2.38 Å, and one Al atom has moved 1.4 Å towards it. At a charge of −3, it has 4 Al at 2.08 to 2.13 Å, and one Sb atom has moved 4.1 Å away from it, and two Sb have formed a bond of 2.90 Å.", "The defect's own relaxation in DD-RSH-CAM gained 0.01 eV at +3, 0.00 eV at +2, 0.00 eV at +1, 0.01 eV at 0, 0.01 eV at −1, 0.01 eV at −2 and 0.01 eV at −3.", "The following capture's numbers are only for information, and aren't settled, since one of its two states isn't counted as stable. At a charge of −1 the defect can capture a hole from the valence-band top, which frees 0.98 eV. The atoms then move, by 13.9 amu^½ Å in mass-weighted distance, and give 0.34 eV to phonons, so the emission peaks at 0.64 eV. Of that relaxation, 0.02 eV is the correction for the cell's size, mostly for the ions' polarisation beyond it. The motion and its forces are only those within the cell. By the forces that set off that motion, the phonons' mean energy is 23 meV, and so the Huang–Rhys factor is 15. That makes the band 0.21 eV wide at half its height in the cold, and 0.32 eV at 300 K. The two states' parabolas cross 0.30 eV up, which is the classical barrier to capture without light. Any error in DD-RSH-CAM's gap passes into these energies. This capture is at the level (0/−1), 0.98 eV above the valence-band top and 0.81 eV below the conduction-band bottom. That isn't among the levels above, since the state at a charge of 0 misses being stable by 0.02 eV where it comes nearest. In that state, with one unpaired electron and 43% of the atoms' spin on one B and one Sb, it has 2 Al at 2.22 Å and 1 Sb at 2.50 Å."]}, "run_times": ["HSE06 single point, with a search for lower states, in our DFT code (54 atoms): 125 s on 8 vCPUs (AMD EPYC).", "HSE06 relaxation, with a search for lower states, in our DFT code, 4 runs (54 to 55 atoms): 87 to 272 s each on 8 vCPUs (AMD EPYC, Intel Xeon).", "HSE06 band edges of the host in our DFT code (2 atoms): 5 s on 16 vCPUs (AMD EPYC).", "HSE06 relaxation, with a search for lower states, in our DFT code, 6 runs (55 atoms): 10 to 20 s each on one H200.", "DD-RSH-CAM single point, with a search for lower states, in our DFT code (54 atoms): 146 s on 8 vCPUs (AMD EPYC).", "DD-RSH-CAM relaxation, with a search for lower states, in our DFT code, 4 runs (54 to 55 atoms): 109 to 759 s each on 8 vCPUs (AMD EPYC, Intel Xeon).", "DD-RSH-CAM band edges of the host in our DFT code (2 atoms): 6 s on 16 vCPUs (AMD EPYC).", "DD-RSH-CAM relaxation, with a search for lower states, in our DFT code, 6 runs (55 atoms): 17 to 22 s each on one H200.", "HSE06 relaxation, with a search for lower states, in our DFT code (55 atoms): 19 s on one H100.", "HSE06 single point, with a search for lower states, in our DFT code (55 atoms): 11 s on one H200.", "DD-RSH-CAM relaxation, with a search for lower states, in our DFT code (55 atoms): 17 s on one H100.", "DD-RSH-CAM single point, with a search for lower states, in our DFT code (55 atoms): 16 s on one H200.", "HSE06 single point of a reference in our DFT code (12 atoms): 18 s on 8 vCPUs (AMD EPYC).", "r²SCAN+rVV10 single point, with a search for lower states, in our DFT code, 5 runs (54 to 55 atoms): 31 to 98 s each on 8 vCPUs (AMD EPYC, Intel Xeon).", "r²SCAN+rVV10 single point of a reference in our DFT code (12 atoms): 5 s on 8 vCPUs (Intel Xeon).", "G₀W₀ of the host in our DFT code (2 atoms): 7 s on 16 vCPUs (AMD EPYC).", "G₀W₀ of a doped supercell in our DFT code, 2 runs (55 atoms): 54 to 56 s each on 16 vCPUs (AMD EPYC)."]}